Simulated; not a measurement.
{"material": "amorphous Al₅₀Ta₅₀ oxide", "family": "optical oxide films and glasses", "design": {"base": "Ta", "second": "Al", "second_percent": 50, "third": null, "third_percent": 0, "fourth": null, "fourth_percent": 0}, "nominal_atomic_percent": {"Al": 16.67, "O": 66.67, "Ta": 16.67}, "method": "One cell of this glass, which learned potentials quenched from the melt and DFT then relaxed. One cell's values scatter about the glass's. Springs kept the hot anions from pairing. So fast a quench leaves more disorder than a real glass has, and the composition may really crystallise or unmix. VASP then calculated the cells in r²SCAN+rVV10 at one k-point, without spin. A cell counts as relaxed if no force is over 0.15 eV/Å. A learned potential proposes how the ions follow a strain or a field, and directions in which it slides are pinned. That can leave one cell's modulus a fifth too high. The moduli are Voigt's averages, an upper bound. Neighbours are counted within 1.32 times the cation's usual distance to its three nearest anions, and their means are over the cations. The mean bond length averages each kind of bond's median. The formation energy is from the elements' crystals and molecules, whose runs had their own cutoff and k-meshes, with no correction. The electrons' responses are plain r²SCAN's. The spectrum is of independent electrons on a finer mesh, with the empty bands raised by HSE06's shift. Tauc's line is fitted where α is 30,000 to 200,000 per cm, and no gap is given where it ends well below the cells' lowest transitions. The index is at 633 nm, from ε∞ in a finite field, with that spectrum's dispersion.", "check_against_measurements": {"summary": "Against measurements on dense films and bulk glasses of oxides and oxynitrides, this method's mean error, and its root-mean-square error in a change, were: density 1% low and 5% (45 cases); Young's modulus 18% low and 21% (29 cases); index 1% high and 3% (34 cases); dielectric constant κ 3% low and 37% (76 cases); Tauc gap 13% low and 23% (31 cases, and 1 with no value). Over amorphous materials of all sorts, they were 1% high and 2% for 50 bond lengths, and 1% high and 13% for 53 coordination numbers. No formation energy or thermal conductivity was compared.", "properties": {"density": {"bar": "met", "least_change_taken_as_resolved": "12%"}, "Young's modulus": {"bar": "missed, with an error in a change of 21% (23% among films), against a bar of 11% and 64% for predicting no change", "least_change_taken_as_resolved": "26%"}, "refractive index": {"bar": "missed, with an error in a change of 4.1% among films, against a bar of 3.5% and 19% for predicting no change", "least_change_taken_as_resolved": "7%"}, "dielectric constant κ": {"bar": "missed, with an error in a change of 37% (45% among films), against a bar of 15% and 90% for predicting no change", "least_change_taken_as_resolved": "57%"}, "Tauc gap": {"bar": "missed, with an error in a change of 23%, against a bar of 9% and 39% for predicting no change", "least_change_taken_as_resolved": "26%"}, "mean bond length": {"bar": "missed, with an error in a change of 2.7% among films, against a bar of 2% and 22% for predicting no change", "least_change_taken_as_resolved": "4%"}, "mean coordination number": {"bar": "missed, with an error in a change of 13% (15% among films), against a bar of 10% and 69% for predicting no change", "least_change_taken_as_resolved": "17%"}}}, "atoms_in_the_cell": {"Al": 17, "O": 68, "Ta": 17}, "density_g_per_cm3": 6.196, "youngs_modulus_gpa": 136.784, "mean_coordination": 5.206, "mean_bond_length_angstrom": 1.897, "formation_energy_ev_per_atom": -3.098, "static_dielectric_constant": 12.753, "refractive_index": 1.95, "tauc_gap_ev": 4.93, "bulk_modulus_gpa": 105.294, "shear_modulus_gpa": 53.286, "electronic_dielectric_constant": 3.681, "hse06_gap_between_levels_at_gamma_ev": 4.963, "failures": [], "structure_from_the_learned_potential": {"cubic_cell_side_angstrom": 10.761, "positions_angstrom": {"Al": [[1.606, 3.891, 2.187], [3.49, 2.853, 6.982], [6.153, 3.251, 1.335], [10.101, 0.783, 7.33], [3.964, 10.472, 3.085], [3.2, 9.644, 7.36], [2.146, 1.123, 8.798], [8.709, 8.867, 7.075], [4.137, 10.183, 0.012], [2.831, 4.509, 5.099], [4.107, 4.722, 0.42], [3.049, 2.059, 0.846], [10.357, 3.003, 9.222], [7.732, 0.928, 0.1], [9.153, 3.381, 1.453], [9.119, 9.357, 9.69], [6.771, 10.427, 4.906]], "O": [[6.992, 3.49, 5.78], [3.852, 6.169, 1.462], [9.187, 1.833, 6.231], [5.891, 3.004, 3.052], [6.744, 7.27, 1.822], [3.818, 5.265, 9.532], [9.27, 10.227, 8.047], [4.978, 9.773, 7.461], [5.049, 6.566, 4.124], [9.021, 5.48, 7.304], [1.789, 1.18, 10.571], [5.397, 9.143, 10.103], [2.451, 3.915, 0.652], [3.284, 4.729, 6.876], [6.486, 8.993, 3.705], [5.937, 7.286, 6.702], [7.675, 9.092, 5.719], [10.621, 8.333, 9.509], [0.604, 10.047, 1.683], [1.883, 10.014, 8.573], [8.26, 8.413, 0.25], [4.273, 3.103, 5.268], [0.303, 4.523, 8.742], [6.346, 0.838, 6.283], [0.245, 1.661, 4.231], [2.789, 9.002, 0.25], [6.809, 10.65, 1.219], [1.612, 2.059, 2.071], [6.014, 4.894, 0.683], [1.409, 6.447, 9.71], [5.053, 2.58, 7.804], [0.373, 1.629, 8.447], [9.641, 1.676, 2.242], [3.895, 8.715, 2.939], [8.773, 2.998, 8.47], [8.936, 6.225, 9.78], [9.04, 9.571, 2.747], [6.922, 0.811, 9.307], [1.949, 2.982, 5.761], [0.505, 0.058, 6.268], [3.479, 8.014, 8.486], [7.632, 8.558, 8.478], [9.672, 3.938, 5.162], [9.364, 0.159, 10.673], [2.352, 8.778, 6.122], [2.699, 4.565, 3.356], [4.611, 2.89, 0.606], [1.551, 7.433, 2.526], [2.545, 6.402, 4.932], [5.238, 0.459, 4.115], [8.537, 5.069, 1.252], [10.747, 6.139, 4.68], [10.099, 7.768, 6.99], [3.988, 0.602, 9.407], [7.639, 2.543, 0.749], [0.226, 8.774, 4.563], [2.594, 0.176, 4.052], [1.301, 6.316, 7.316], [6.238, 6.579, 9.566], [9.607, 7.068, 2.505], [7.88, 6.197, 4.513], [10.69, 4.339, 2.419], [8.445, 3.636, 3.182], [7.709, 1.041, 4.183], [10.292, 2.78, 0.168], [3.889, 0.44, 1.454], [3.005, 0.908, 6.973], [2.53, 2.977, 8.557]], "Ta": [[0.037, 8.531, 2.777], [10.282, 6.418, 8.562], [3.383, 6.922, 3.041], [0.248, 1.02, 1.054], [5.545, 0.844, 8.101], [5.755, 8.07, 8.59], [9.487, 5.437, 3.542], [1.673, 1.102, 5.319], [1.121, 7.418, 5.759], [7.405, 6.267, 0.366], [6.507, 7.373, 4.918], [5.844, 2.294, 4.722], [1.936, 8.324, 9.576], [2.336, 4.928, 8.543], [7.491, 9.077, 1.918], [9.231, 2.181, 4.202], [8.578, 3.76, 6.761]]}}, "structure_relaxed_by_dft": {"cubic_cell_side_angstrom": 10.74, "positions_angstrom": {"Al": [[1.606, 3.891, 2.157], [3.481, 2.863, 6.969], [6.154, 3.247, 1.343], [10.091, 0.777, 7.314], [3.959, 10.443, 3.076], [3.204, 9.612, 7.332], [2.151, 1.116, 8.78], [8.683, 8.847, 7.056], [4.138, 10.155, 0.013], [2.81, 4.507, 5.087], [4.113, 4.71, 0.418], [3.051, 2.044, 0.84], [10.337, 2.999, 9.199], [7.725, 0.939, 0.098], [9.151, 3.379, 1.458], [9.095, 9.342, 9.663], [6.753, 10.404, 4.887]], "O": [[6.958, 3.492, 5.794], [3.834, 6.156, 1.443], [9.187, 1.842, 6.23], [5.888, 2.995, 3.054], [6.705, 7.264, 1.817], [3.852, 5.26, 9.509], [9.256, 10.204, 8.026], [4.975, 9.752, 7.451], [5.029, 6.529, 4.111], [9.001, 5.483, 7.301], [1.791, 1.165, 10.551], [5.386, 9.097, 10.101], [2.442, 3.909, 0.612], [3.267, 4.731, 6.866], [6.449, 8.979, 3.692], [5.914, 7.268, 6.687], [7.654, 9.069, 5.698], [10.606, 8.321, 9.486], [0.597, 10.025, 1.685], [1.893, 9.988, 8.539], [8.245, 8.401, 0.248], [4.245, 3.111, 5.249], [0.312, 4.51, 8.707], [6.334, 0.832, 6.266], [0.261, 1.665, 4.22], [2.785, 8.983, 0.239], [6.785, 10.662, 1.216], [1.625, 2.063, 2.068], [6.005, 4.885, 0.696], [1.407, 6.416, 9.729], [5.048, 2.58, 7.786], [0.376, 1.621, 8.435], [9.624, 1.683, 2.24], [3.888, 8.692, 2.929], [8.743, 3.004, 8.477], [8.938, 6.215, 9.785], [9.003, 9.562, 2.755], [6.922, 0.797, 9.29], [1.926, 2.987, 5.759], [0.514, 0.053, 6.254], [3.497, 7.975, 8.461], [7.619, 8.537, 8.46], [9.65, 3.936, 5.155], [9.351, 0.165, 10.648], [2.374, 8.762, 6.077], [2.694, 4.567, 3.333], [4.608, 2.882, 0.622], [1.533, 7.417, 2.542], [2.532, 6.379, 4.929], [5.217, 0.453, 4.111], [8.532, 5.064, 1.272], [10.722, 6.134, 4.679], [10.077, 7.753, 6.973], [3.984, 0.601, 9.397], [7.639, 2.553, 0.744], [0.191, 8.783, 4.58], [2.588, 0.167, 4.028], [1.318, 6.356, 7.341], [6.252, 6.54, 9.538], [9.567, 7.058, 2.493], [7.861, 6.175, 4.502], [10.673, 4.324, 2.408], [8.417, 3.633, 3.182], [7.695, 1.041, 4.181], [10.287, 2.786, 0.166], [3.886, 0.433, 1.449], [3.017, 0.911, 6.962], [2.536, 2.962, 8.548]], "Ta": [[0.015, 8.522, 2.786], [10.269, 6.409, 8.549], [3.366, 6.895, 3.033], [0.252, 1.021, 1.051], [5.536, 0.843, 8.086], [5.73, 8.025, 8.57], [9.452, 5.421, 3.531], [1.687, 1.099, 5.31], [1.105, 7.418, 5.745], [7.397, 6.259, 0.372], [6.484, 7.355, 4.896], [5.827, 2.287, 4.727], [1.936, 8.293, 9.545], [2.344, 4.924, 8.549], [7.455, 9.072, 1.902], [9.22, 2.174, 4.197], [8.554, 3.757, 6.757]]}}, "run_times": ["melt and quench on the learned potential PET-MAD-S 1.6 (with VASP's single points, to correct its pressure), 5 runs (102 atoms): 3,236 to 5,964 s each on 4 vCPUs (AMD EPYC, Intel Xeon).", "r²SCAN+rVV10 relaxation in VASP, 6 runs (102 atoms): 278 to 3,639 s each on 16 vCPUs (AMD EPYC, Intel Xeon).", "r²SCAN response to a field in VASP, 4 runs (102 atoms): 949 to 2,252 s each on 16 vCPUs (AMD EPYC, Intel Xeon).", "r²SCAN response to a field in VASP (again, by damped steps, as the Born charges had missed their sum rule), 2 runs (102 atoms): 1,532 to 3,707 s each on 16 vCPUs (AMD EPYC, Intel Xeon).", "r²SCAN+rVV10 force constants in VASP, 4 runs (102 atoms): 444 to 762 s each on 16 vCPUs (AMD EPYC, Intel Xeon).", "r²SCAN+rVV10 elastic constants in VASP, 6 runs (102 atoms): 669 to 1,318 s each on 16 vCPUs (AMD EPYC, Intel Xeon).", "HSE06 levels in VASP, 4 runs (102 atoms): 166 to 359 s each on 16 vCPUs (AMD EPYC, Intel Xeon).", "r²SCAN optical spectrum in VASP, 4 runs (102 atoms): 532 to 1,013 s each on 16 vCPUs (AMD EPYC, Intel Xeon).", "melt and quench on the learned potential PET-MAD-S 1.6 (102 atoms): 5,480 s on 4 vCPUs (Intel Xeon)."]}